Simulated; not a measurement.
{"formula": "Na4Pt3TiO8", "space_group": "C2/m", "property": "point defect", "of": {"defect": "Na vacancy", "site": ["Na", "4f", 0.25, 0.25, 0.5]}, "method": {"name": "r²SCAN supercell at one k-point, searched from several starting structures in PBEsol, corrected for its size, and set against HSE06's band edges", "program": "VASP 6.6.1, with our DFT code for the band edges and the permittivity, and pydefect 0.10.1 for the correction", "known_error": "This sort of defect wasn't checked systematically, but donors' levels deeper than 0.1 eV were 0.4 eV from measured ones on average, and anion vacancies' 0.6 eV, and localised holes were up to 0.8 eV too deep; formation energies were 0.5 eV off for Schottky and Frenkel pairs, nearly all in halides, and a like calculation of neutral oxygen vacancies was 0.8 eV off."}, "caution": "Some of these results are doubtful; see the notes after them.", "structure": {"cell": {"a": 11.899, "b": 5.984, "c": 6.011, "beta": 114.91}, "sites": [["Na", "2a", 0, 0, 0], ["Na", "2b", 0, 0.5, 0], ["Na", "4f", 0.25, 0.25, 0.5], ["Pt", "2c", 0, 0, 0.5], ["Pt", "4e", 0.25, 0.25, 0], ["Ti", "2d", 0, 0.5, 0.5], ["O", "4i", 0.1839, 0, 0.7488], ["O", "4i", 0.3163, 0, 0.2503], ["O", "8j", 0.0395, 0.2603, 0.3245]], "relaxed_in": "r²SCAN", "starting_structure": "a calculated one from the Alexandria database"}, "values": {"host_band_gap_eV": 2.17, "stable_charges": [0, -1], "further_charges_may_be_stable": true, "transition_levels": [{"charges": "0/-1", "above_valence_band_eV": 0.55, "below_conduction_band_eV": 1.61, "kind": "hole localised at the defect"}], "formation_energy_with_fermi_level_at_valence_band_top_eV": {"0": 0.94, "-1": 1.49}, "formation_energy_with_fermi_level_in_mid_gap_eV": 0.41, "growth_for_these_energies": {"favours_the_defect": "most", "chemical_potentials_from_elements_at_0_K_eV": {"Na": -2.17}, "in_equilibrium_with": ["the phases into which the crystal would decompose, in its place", "solid NaPt₃O₄ from the Materials Project", "solid Na₂PtO₃ from the Materials Project", "solid Na₂TiO₃ from Alexandria", "solid Na₈Ti₅O₁₄ from the Materials Project"]}, "opposite_growth": {"chemical_potentials_from_elements_at_0_K_eV": {"Na": -2.04}, "in_equilibrium_with": ["the phases into which the crystal would decompose, in its place", "elemental Pt", "solid NaPt₃O₄ from the Materials Project", "solid Na₂PtO₃ from the Materials Project"], "adds_to_formation_energy_eV": 0.12}, "unpaired_electrons": {"0": 1, "-1": 0}}, "ground_state": {"method": "r²SCAN", "program": "our DFT code", "energy_above_hull_meV_per_atom": 88, "magnetic_order": "none"}, "notes_on_the_results": {"notes": ["Charges from +3 to −1 were calculated, in a supercell of 80 atoms whose images lie 10.5 Å apart. There, at one mean-value k-point, away from Γ, VASP relaxed 13 defect structures with PBEsol, and then, with r²SCAN, the best at each charge that the defect held. A relaxation stops, often at its first step in the second functional, once it is predicted to gain under 4 meV more in the first or 8 meV in the second, and that gain is counted. One that runs out of steps may have up to 50 meV left. The size correction (after Kumagai and Oba) uses a static permittivity of 10 to 25 by axis. Of three sites it is on the one that is lowest at a charge of +1, by 0.08 and 0.34 eV in PBEsol. Its other charges were started only there, and on another site its levels may differ.", "Aligned by the mean electrostatic potential, HSE06's valence-band top lies 0.77 eV below r²SCAN's, and its conduction-band bottom 0.41 eV above r²SCAN's, whose gap is 0.99 eV with the supercell's settings. These values leave out spin–orbit coupling, which narrows the ground state's gap by 0.02 eV. Unless it is said below, a deep level stays put while those edges move, so its depth changes by that edge's shift.", "At the level (0/−1) the hole is localised on and around one Pt (one with 4 O and 2 Pt neighbours). Its energy is taken from the orbital that it empties, in the distorted cell with that orbital filled, since r²SCAN would spread it out, and moves with the valence-band top from r²SCAN to HSE06. In our tests holes that spread this far over their neighbours came out 0.2 to 0.3 eV too deep in a cell of the usual size. It isn't known whether the defect can turn positive, since no starting structure put a second hole into the first one's distortion.", "At a charge of −1, its 6 nearest O (at first 2.27 to 2.47 Å away) move about 0.1 Å outwards. At a charge of 0 the defect has the localised hole. 31% of its orbital is on one Pt, with 22% on another Pt and 26% in all on two O nearby. The first Pt's 4 bonds to O, of 2.01 to 2.05 Å, shorten by between 0.00 and 0.07 Å, and its 2 bonds to Pt, of 3.00 Å, shorten by 0.01 Å.", "These energies put the crystal 88 meV per atom above its competing phases of other formulas, so it is taken as level with them, which narrows the chemical potentials' range or fixes them.", "The following capture's numbers are only for information, and aren't settled, since the carrier is loosely trapped, and in GaN such a one's emission came out 0.8 eV too low. At a charge of 0 the defect can capture an electron from the conduction-band bottom, which frees 1.62 eV. The atoms then move, by 1.4 amu^½ Å in mass-weighted distance, and give 0.55 eV to phonons, so the emission peaks at 1.07 eV. Of that relaxation, 0.21 eV is the correction for the cell's size, mostly for the ions' polarisation beyond it. The motion and its forces are only those within the cell. By the forces that set off that motion, the phonons' mean energy is 63 meV, and so the Huang–Rhys factor is 8.7. That makes the band 0.44 eV wide at half its height in the cold, and 0.48 eV at 300 K. The two states' parabolas cross 0.52 eV up, which is the classical barrier to capture without light. Any error in HSE06's gap passes into these energies.", "By this method a hole also traps itself in the perfect crystal, by perhaps 0.28 eV, so no more than the rest of its depth binds it to the defect.", "O₂ is taken as no richer than at 1000 K and 1 bar, and all else is at 0 K. With the Fermi level less than 0.68 eV below the conduction-band bottom its energy is below zero, so it would form until it had pushed the Fermi level back. No growth is in equilibrium with so unstable a crystal. Its own atoms' chemical potentials are on average 0.09 eV higher than those that are used, and one element's may be many times that, which would shift the formation energies, but not the levels.", "The remaining notes are on the crystal's structure and ground state.", "In our tests on compounds of Rh, Ir, Pd, Pt or Au with oxygen or a halogen, so narrow a gap in r²SCAN was typically 45 to 65% narrower than HSE06's, which may itself be too wide."]}, "run_times": {"this_property": ["Our DFT code, r²SCAN single point (16 atoms, 48 k-points): 20 s on 4 vCPUs (Intel Xeon).", "Our DFT code, HSE06 single point with band energies (16 atoms, 100 k-points, bands at 1 k-point): 60 s on 16 vCPUs (AMD EPYC).", "Our DFT code, r²SCAN single point with band energies (16 atoms, 5×5×5 k-mesh, bands at 4 k-points): 26 s on 4 vCPUs (Intel Xeon).", "Our DFT code, r²SCAN DFPT Γ-point phonons, permittivity and Born charges with their ground state (16 atoms, 120 k-points, further k-points of its own for the field's response): 77 s on 16 vCPUs (AMD EPYC).", "pydefect, finite-size charge corrections, 21 runs: 2 to 4 s each on 4 vCPUs (AMD EPYC), summing to 55 s.", "Its runs, timed or not, include those on the perfect crystal, and any on an element, but not those behind its hull of competing phases."]}}